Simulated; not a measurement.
{"formula": "RbC4N5", "space_group": "P2_1/c", "property": "point defect", "of": {"defect": "P on N's site", "site": ["N", "4e", 0.1169, 0.6346, 0.9139]}, "method": {"name": "r²SCAN supercell at one k-point, searched from several starting structures in PBEsol, corrected for its size, and set against HSE06's band edges", "program": "VASP 6.6.1, with our DFT code for the band edges and the permittivity, and pydefect 0.10.1 for the correction"}, "notes": ["An electron that might trap itself beside it wasn't sought. Only the nearest neighbours are listed, so longer bonds may be left out.", "The remaining notes are on the crystal's structure and ground state.", "The gap in r²SCAN is typically 20 to 30% too narrow, by our tests."], "caution": "Some of these results are doubtful; see the notes after them.", "structure": {"cell": {"a": 9.424, "b": 10.64, "c": 7.069, "beta": 102.88}, "sites": [["Rb", "4e", 0.1806, 0.1486, 0.4316], ["C", "4e", 0.1922, 0.5445, 0.4852], ["C", "4e", 0.1938, 0.6764, 0.4755], ["C", "4e", 0.3075, 0.7396, 0.0478], ["C", "4e", 0.4516, 0.7367, 0.6467], ["N", "4e", 0.0765, 0.7458, 0.3923], ["N", "4e", 0.1169, 0.6346, 0.9139], ["N", "4e", 0.192, 0.064, 0.9955], ["N", "4e", 0.2548, 0.6224, 0.0066], ["N", "4e", 0.4297, 0.2182, 0.7711]], "relaxed_in": "r²SCAN", "starting_structure": "a measured one from the Crystallography Open Database"}, "values": {"stable_charges": null, "transition_levels": null, "formation_energy_with_fermi_level_at_valence_band_top_eV": null, "formation_energy_with_fermi_level_in_mid_gap_eV": null}, "ground_state": {"method": "r²SCAN", "program": "our DFT code", "energy_above_hull_meV_per_atom": 294, "magnetic_order": "none"}, "notes_on_the_results": {"notes": ["Charges from +2 to −2 were calculated, in a supercell of 80 atoms whose images lie 10.4 Å apart. There, at one mean-value k-point, away from Γ, VASP relaxed 18 defect structures with PBEsol, and then, with r²SCAN, the best at each charge that the defect held. A relaxation stops, often at its first step in the second functional, once it is predicted to gain under 4 meV more in the first or 8 meV in the second, and that gain is counted. One that runs out of steps may have up to 50 meV left. The size correction (after Kumagai and Oba) uses a static permittivity of 3.8 to 4.1 by axis. Of three sites it is on the one that is lowest at a charge of 0, by 0.87 and 2.03 eV in PBEsol. Its other charges were started only there, and on another site its levels may differ. Of the five sites that N has, only three were calculated.", "The band edges are HSE06's, by our DFT code, 5.0 eV apart. Aligned by the mean electrostatic potential, HSE06's valence-band top lies 0.39 eV below r²SCAN's, and its conduction-band bottom 0.43 eV above r²SCAN's, whose gap is 4.17 eV with the supercell's settings. Unless it is said below, a deep level stays put while those edges move, so its depth changes by that edge's shift.", "The defect's levels aren't settled, since at a charge of +2 the whole cell rearranged. Started from the same rearrangement, the perfect supercell gains nothing that matters in PBEsol, so the rearrangement is the defect's own, and reaches too far for this cell.", "The study goes on without counting those runs of the defect, so none of the numbers below is settled. As the Fermi level rises through the gap, the defect's charge goes from +1 to 0. (+1/0) lies 1.36 eV above the valence-band top and 3.63 eV below the conduction-band bottom: its hole traps itself on and around one P (one with 2 N neighbours). That comes from the closed shell's own orbital, counted from the band edge, which avoids the self-interaction that spreads such a carrier. This level moves with that edge, so HSE06's shift is no part of its depth. In our tests a carrier that spreads this far over its neighbours came out 0.2 to 0.3 eV too deep in a cell of the usual size.", "At a charge of 0, it has 2 N at 1.65 Å, where N had 2 N at 1.33 Å, and lies 0.4 Å off the site. At a charge of +1 the defect has the trapped hole. 31% of its orbital is on one P, with 34% in all on two C and 19% in all on two N, up to 4.9 Å away. The P's 2 bonds to N, of 1.65 Å, lengthen by 0.03 Å.", "Formation energy, not settled: 1.09 eV with the Fermi level in mid-gap (−0.27 eV at the valence-band top and 1.09 eV at the conduction-band bottom), with chemical potentials, counted from the elements at 0 K, of −1.79 eV for P and 0.00 eV for N, in equilibrium with elemental C, solid RbC₂N₃ from the Materials Project and solid Rb₃P₆N₁₁ from the Materials Project. By these energies the crystal can't form from N₂ at 1000 K and 1 bar (−1.03 eV for N), so, of the growths that its competing phases allow, the one that needs the least of that gas is taken, whether or not it is the best. Where the energy is below zero, the defect would form until it had moved the Fermi level. These energies put the crystal 290 meV per atom above its competing phases of other formulas, so it is taken as level with them, which narrows the chemical potentials' range or fixes them.", "At a charge of +1 the defect can capture an electron from the conduction-band bottom, which frees 3.63 eV. Its luminescence isn't settled, since its levels aren't, so these numbers are only for information. The atoms then move, by 3.9 amu^½ Å in mass-weighted distance, and give 0.54 eV to phonons, so the emission peaks at 3.09 eV. Of that relaxation, 0.28 eV is the correction for the cell's size, mostly for the ions' polarisation beyond it. The motion and its forces are only those within the cell. By the forces that set off that motion, the phonons' mean energy is 100 meV, and so the Huang–Rhys factor is 5.4. That makes the band 0.55 eV wide at half its height in the cold, and 0.56 eV at 300 K. The two states' parabolas cross 4.4 eV up, which is the classical barrier to capture without light. Any error in HSE06's gap passes into these energies.", "At a charge of +2 at least one starting structure didn't settle, or rearranged the whole cell, and is left out.", "These further numbers aren't settled. A state at a charge of +2 isn't counted, since the whole cell rearranged. If it is counted, then by r²SCAN's own states, at +2, +1 and 0, without the trapped one, the uncounted state at a charge of +2 misses being stable by 0.19 eV."], "on_the_method": {"known_error": "This sort of defect wasn't checked systematically, but donors' levels deeper than 0.1 eV were 0.4 eV from measured ones on average, and anion vacancies' 0.6 eV; formation energies were 0.5 eV off for Schottky and Frenkel pairs, nearly all in halides, and a like calculation of neutral oxygen vacancies was 0.8 eV off."}}, "run_times": {"this_property": ["Our DFT code, r²SCAN single point (40 atoms, 20 k-points): 16 s on 4 vCPUs (Intel Xeon 6975P-C).", "Our DFT code, HSE06 single point with band energies (40 atoms, 12 k-points, bands at 1 k-point): 2.2 min on 32 vCPUs (AMD EPYC).", "Our DFT code, r²SCAN single point with band energies (40 atoms, 36 k-points, bands at 4 k-points): 7 s on 16 vCPUs (AMD EPYC).", "Our DFT code, r²SCAN DFPT Γ-point phonons, permittivity and Born charges with their ground state (40 atoms, 20 k-points, further k-points of its own for the field's response): 2.6 min on 16 vCPUs (AMD EPYC).", "pydefect, finite-size charge corrections, 32 runs: 2 to 5 s each on 4 vCPUs (AMD EPYC), summing to 97 s.", "Its runs, timed or not, include those on the perfect crystal, and any on an element, but not those behind its hull of competing phases."]}}